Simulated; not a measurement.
{"formula": "ZrTi2B6", "space_group": "P6/mmm", "property": "plasma frequency and Fermi velocity", "method": {"name": "r²SCAN", "program": "The DFT code and BoltzTraP2 26.3.1", "known_error": "In our tests on 28 metals, its plasma frequencies missed the measured ones by 13% in the median and were mostly too high, most of all in the magnets Fe and FeSn, at 1.7 and 2.6 times the measured."}, "notes": ["BoltzTraP2 interpolated the bands from 1280 irreducible k-points. The sums over the Fermi surface are at 300 K, without spin–orbit coupling. The plasma frequency is Drude's, unscreened. All electrons are taken to have one mean free path λ, which isn't calculated. Correlations that make electrons heavier are left out."], "values": {"plasma_frequency_eV": 3.87, "rms_fermi_velocity_1e5_m_per_s": 6.9, "resistivity_times_mean_free_path_1e-16_ohm_m2": 23.5, "lowest_plasma_frequency_eV": 3.74, "highest_plasma_frequency_eV": 3.94, "resistivity_times_mean_free_path_along_best_axis_1e-16_ohm_m2": 22.4, "resistivity_times_mean_free_path_along_worst_axis_1e-16_ohm_m2": 26.2}, "structure": {"cell": {"a": 5.328, "c": 3.353}, "sites": [["Zr", "1a", 0, 0, 0], ["Ti", "2c", "1/3", "2/3", 0], ["B", "6k", 0.3381, 0, 0.5]], "relaxed_in": "r²SCAN", "starting_structure": "a calculated one from the Alexandria database"}, "ground_state": {"method": "r²SCAN", "program": "dft", "energy_above_hull_meV_per_atom": 39, "magnetic_order": "none"}, "notes_on_the_results": {"notes": ["The plasma frequency is 3.94 eV in the ab plane and 3.74 along c, with a root mean square of 3.87. On their own k-mesh, these sums have 0.11 states per eV and atom at the Fermi level.", "The resistivity times λ is 22.4 × 10⁻¹⁶ Ω m² in the ab plane and 26.2 along c, with a harmonic mean of 23.5."]}, "run_times": {"this_property": ["r²SCAN single point with band energies, 2 runs (9 atoms, 768 k-points): 8 s (bands at 96 k-points) and 8 s (bands at 220 k-points) on 4 vCPUs (AMD EPYC).", "r²SCAN single point with band energies, 5 runs (9 atoms, 768 k-points): from 6 s (bands at 320 k-points) to 10 s (bands at 1,280 k-points) on 16 vCPUs (AMD EPYC), summing to 37 s.", "BoltzTraP2, band interpolation and Boltzmann transport, 4 runs (9 atoms): from 8 s (3 bands, 462 irreducible k-points) to 16 s (4 bands, 1,280 irreducible k-points) on 4 vCPUs (Intel Xeon), summing to 44 s.", "Together these used 14 vCPU-minutes."]}}